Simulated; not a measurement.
{"material": "amorphous Sb₄₂Ge₂₅Te₃₃", "family": "selector and phase-change alloys", "design": {"base": "Sb", "second": "Te", "second_percent": 33, "third": "Ge", "third_percent": 25, "fourth": null, "fourth_percent": 0}, "nominal_atomic_percent": {"Ge": 25.0, "Sb": 42.0, "Te": 33.0}, "method": "One cell of this glass, which learned potentials quenched from the melt and DFT then relaxed. One cell's values scatter about the glass's. The melts were cooled under a load, which was chosen to bring six trial glasses near their measured densities. So fast a quench leaves more disorder than a real glass has, and the composition may really crystallise or unmix. VASP then calculated the cells in r²SCAN+rVV10 at one k-point, without spin. A cell counts as relaxed if no force is over 0.15 eV/Å. A learned potential proposes how the ions follow a strain or a field, and directions in which it slides are pinned. That can leave one cell's modulus a fifth too high. The moduli are Voigt's averages, an upper bound. Neighbours are counted within 0.4 Å of the sum of their covalent radii but not across four-membered rings, and their means are over the atoms. The mean bond length averages each kind of bond's median. The formation energy is from the elements' crystals and molecules, whose runs had their own cutoff and k-meshes, with no correction. The electrons' responses are plain r²SCAN's. The spectrum is of independent electrons on a finer mesh, with the empty bands raised by HSE06's shift. Tauc's line is fitted where α is 100,000 to 400,000 per cm. The index is at 1550 nm, from that spectrum alone. The index leaves out the defects' absorption, below the Tauc gap or under 0.25 eV in r²SCAN. A nearly gapless cell's index can be a fifth from the others'.", "check_against_measurements": {"summary": "Against measurements on chalcogenide films and glasses, this method's mean error, and its root-mean-square error in a change, were: density 3% low and 4% (32 cases, and 1 with no value); Young's modulus 14% low and 20% (32 cases); index 7% high and 11% (18 cases); dielectric constant κ 4% high and 24% (8 cases, and 2 with no value); Tauc gap 22% low and 29% (27 cases). Over amorphous materials of all sorts, they were 1% high and 2% for 50 bond lengths, and 1% high and 13% for 53 coordination numbers. Between like materials the Tauc gap did no better than predicting no change. There were too few cases to judge dielectric constant κ. No formation energy or thermal conductivity was compared.", "properties": {"density": {"bar": "met", "least_change_taken_as_resolved": "10%"}, "Young's modulus": {"bar": "missed, with an error in a change of 20%, against a bar of 13% and 44% for predicting no change", "least_change_taken_as_resolved": "22%"}, "refractive index": {"bar": "missed, with an error in a change of 11%, against a bar of 3.5% and 22% for predicting no change", "least_change_taken_as_resolved": "13%"}, "mean bond length": {"bar": "missed, with an error in a change of 2.7% among films, against a bar of 2% and 22% for predicting no change", "least_change_taken_as_resolved": "4%"}, "mean coordination number": {"bar": "missed, with an error in a change of 13% (15% among films), against a bar of 10% and 69% for predicting no change", "least_change_taken_as_resolved": "17%"}}, "failed": {"Tauc gap, between like materials": "an error in a change of 29%, against a bar of 9% and 24% for predicting no change"}}, "atoms_in_the_cell": {"Ge": 25, "Sb": 42, "Te": 33}, "density_g_per_cm3": 5.9, "youngs_modulus_gpa": 34.547, "mean_coordination": 3.06, "mean_bond_length_angstrom": 2.78, "formation_energy_ev_per_atom": 0.068, "refractive_index": 5.71, "tauc_gap_ev": 0.345, "bulk_modulus_gpa": 23.798, "shear_modulus_gpa": 13.731, "hse06_gap_between_levels_at_gamma_ev": 0.63, "failures": ["It gave no response to a field. The electrons didn't reach self-consistency."], "structure_from_the_learned_potential": {"cubic_cell_side_angstrom": 14.569, "positions_angstrom": {"Ge": [[13.795, 0.979, 11.254], [8.054, 7.094, 10.485], [3.649, 13.185, 13.814], [1.648, 6.85, 10.344], [5.06, 6.873, 5.246], [0.552, 2.785, 1.714], [14.007, 5.7, 7.201], [5.44, 0.568, 5.122], [11.487, 3.115, 8.728], [0.255, 2.797, 12.641], [5.203, 13.094, 6.407], [1.855, 1.736, 14.305], [2.729, 3.377, 4.753], [5.831, 7.184, 9.375], [10.585, 4.284, 10.77], [12.178, 0.819, 9.35], [7.849, 1.15, 5.094], [5.823, 2.779, 2.413], [1.058, 5.102, 5.412], [0.135, 8.181, 12.596], [0.393, 10.664, 5.968], [13.625, 14.128, 7.755], [1.554, 4.889, 11.938], [11.479, 1.863, 3.076], [6.972, 13.099, 8.173]], "Sb": [[4.103, 8.043, 11.253], [10.501, 3.491, 6.31], [14.149, 10.861, 1.087], [11.842, 5.938, 5.636], [10.364, 13.67, 10.334], [4.339, 2.49, 6.659], [12.158, 13.789, 12.658], [11.527, 9.233, 10.109], [9.428, 10.688, 11.447], [2.62, 12.826, 7.052], [5.735, 11.89, 11.595], [10.135, 11.819, 14.336], [6.031, 9.106, 13.356], [2.131, 8.934, 7.053], [5.218, 4.579, 9.541], [6.588, 12.96, 2.234], [6.692, 3.121, 14.491], [5.261, 6.959, 0.667], [14.141, 11.56, 8.353], [7.365, 10.704, 9.444], [4.671, 11.323, 0.877], [1.4, 0.836, 7.619], [12.901, 2.169, 5.258], [14.208, 8.314, 2.51], [6.195, 4.67, 6.387], [4.333, 1.151, 13.369], [1.301, 12.604, 4.437], [14.458, 7.911, 8.58], [6.074, 8.305, 3.175], [4.534, 0.433, 2.623], [5.621, 8.742, 7.152], [5.854, 11.286, 4.565], [7.754, 3.67, 4.15], [1.911, 11.961, 12.158], [10.324, 9.704, 3.24], [8.294, 0.942, 11.283], [12.466, 9.438, 13.824], [12.978, 4.271, 13.995], [8.71, 8.234, 12.781], [9.051, 0.061, 7.269], [8.527, 8.891, 6.656], [9.201, 1.709, 0.519]], "Te": [[1.192, 13.746, 0.18], [14.028, 3.76, 8.889], [2.394, 7.273, 4.712], [2.03, 9.653, 13.875], [10.076, 6.87, 8.807], [5.729, 14.442, 10.124], [3.581, 10.682, 10.035], [2.99, 10.705, 3.148], [12.457, 13.912, 5.478], [13.086, 0.967, 1.225], [13.254, 11.336, 11.655], [10.389, 3.981, 2.094], [9.363, 0.096, 3.188], [11.438, 10.856, 7.819], [0.859, 6.104, 14.234], [8.514, 7.238, 4.245], [11.768, 12.065, 2.282], [8.325, 10.077, 1.23], [12.132, 6.067, 11.908], [3.764, 4.452, 2.557], [7.749, 5.724, 0.691], [8.012, 4.619, 11.332], [10.896, 2.37, 12.662], [8.127, 2.309, 8.661], [1.323, 1.396, 3.887], [2.776, 5.329, 8.38], [4.195, 4.895, 12.329], [8.622, 11.499, 5.394], [7.87, 13.7, 13.786], [13.076, 9.133, 4.987], [13.705, 4.953, 3.585], [1.659, 0.267, 10.394], [11.629, 7.626, 1.582]]}}, "structure_relaxed_by_dft": {"cubic_cell_side_angstrom": 14.636, "positions_angstrom": {"Ge": [[13.911, 0.994, 11.309], [8.07, 7.094, 10.479], [3.762, 13.285, 13.965], [1.659, 6.961, 10.357], [5.058, 6.864, 5.241], [0.694, 2.896, 1.706], [14.009, 5.725, 7.167], [5.517, 0.64, 5.155], [11.55, 3.118, 8.81], [0.2, 2.807, 12.744], [5.248, 13.205, 6.431], [1.921, 1.746, 14.348], [2.762, 3.384, 4.837], [5.813, 7.236, 9.464], [10.616, 4.266, 10.872], [12.239, 0.823, 9.452], [7.944, 1.204, 5.059], [5.891, 2.789, 2.466], [1.055, 5.141, 5.419], [0.117, 8.177, 12.633], [0.382, 10.723, 6.015], [13.688, 14.192, 7.826], [1.412, 4.903, 11.902], [11.572, 1.871, 3.089], [7.023, 13.211, 8.186]], "Sb": [[4.164, 8.044, 11.493], [10.505, 3.485, 6.392], [14.306, 10.852, 1.046], [11.87, 5.896, 5.554], [10.457, 13.706, 10.438], [4.432, 2.504, 6.729], [12.302, 13.839, 12.724], [11.524, 9.287, 10.167], [9.354, 10.709, 11.473], [2.655, 12.867, 7.072], [5.692, 11.848, 11.441], [10.236, 11.882, 14.369], [6.144, 9.214, 13.446], [2.088, 8.963, 7.151], [5.178, 4.606, 9.539], [6.567, 12.993, 2.348], [6.682, 3.174, 14.544], [5.318, 7.019, 0.633], [14.188, 11.608, 8.447], [7.352, 10.751, 9.363], [4.714, 11.33, 0.956], [1.453, 0.806, 7.675], [12.989, 2.177, 5.322], [14.274, 8.366, 2.623], [6.29, 4.686, 6.487], [4.374, 1.234, 13.346], [1.37, 12.65, 4.453], [14.446, 7.925, 8.603], [6.001, 8.388, 3.131], [4.567, 0.434, 2.68], [5.635, 8.759, 7.151], [5.881, 11.314, 4.661], [7.868, 3.765, 4.205], [1.968, 12.059, 12.317], [10.389, 9.784, 3.196], [8.387, 0.878, 11.486], [12.536, 9.485, 13.855], [13.025, 4.262, 14.177], [8.763, 8.214, 12.781], [9.064, 0.144, 7.274], [8.543, 8.852, 6.584], [9.181, 1.749, 0.593]], "Te": [[1.238, 13.844, 0.191], [14.081, 3.779, 8.891], [2.383, 7.36, 4.78], [2.013, 9.652, 13.918], [10.109, 6.907, 8.829], [5.808, 14.544, 10.159], [3.456, 10.518, 10.107], [2.983, 10.684, 3.166], [12.542, 13.969, 5.501], [13.228, 1.116, 1.196], [13.36, 11.414, 11.644], [10.443, 4.017, 2.146], [9.508, 0.069, 3.171], [11.476, 10.979, 7.902], [0.823, 6.102, 14.28], [8.494, 7.358, 4.075], [11.853, 12.145, 2.167], [8.449, 10.115, 1.137], [12.188, 6.007, 12.009], [3.778, 4.421, 2.625], [7.782, 5.754, 0.783], [8.066, 4.63, 11.428], [10.879, 2.396, 12.798], [7.89, 2.329, 8.546], [1.3, 1.43, 3.906], [2.764, 5.445, 8.379], [4.052, 4.575, 12.302], [8.7, 11.504, 5.351], [7.901, 13.865, 13.903], [13.058, 9.223, 5.071], [13.756, 4.932, 3.568], [1.745, 0.359, 10.479], [11.758, 7.681, 1.522]]}}, "run_times": ["melt and quench on a learned NEP in LAMMPS, and an anneal on PET-MAD-S 1.6, 6 runs (100 atoms): 655 to 1,111 s each on 4 vCPUs (AMD EPYC, Intel Xeon).", "r²SCAN+rVV10 relaxation in VASP, 6 runs (100 atoms): 522 to 984 s each on 16 vCPUs (AMD EPYC, Intel Xeon).", "r²SCAN response to a field in VASP (100 atoms): 9,656 s on 16 vCPUs (AMD EPYC).", "r²SCAN+rVV10 elastic constants in VASP, 6 runs (100 atoms): 825 to 1,583 s each on 16 vCPUs (AMD EPYC, Intel Xeon).", "HSE06 levels in VASP, 4 runs (100 atoms): 165 to 233 s each on 16 vCPUs (AMD EPYC).", "r²SCAN optical spectrum in VASP, 4 runs (100 atoms): 552 to 777 s each on 16 vCPUs (AMD EPYC).", "r²SCAN response to a field in VASP, with no result, 3 runs: 87 to 6,903 s each on 16 vCPUs (AMD EPYC, Intel Xeon)."]}